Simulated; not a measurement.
{"formula": "KScSeS", "space_group": "R3m", "property": "lattice thermal conductivity", "of": {"temperature_K": 300}, "method": {"name": "the phonons' Boltzmann equation with three-phonon, four-phonon and isotope scattering, and wave-like tunnelling between branches, on forces from r²SCAN", "program": "The DFT code, phono3py 4.13 and FourPhonon 1.3, with our own scripts for the force constants", "known_error": "In our test of r²SCAN near 300 K on 44 crystals that are bonded in three dimensions, it lay typically 13% above single crystals' measured values and 50% above polycrystals', and one in ten was off by a factor of 2."}, "notes": ["Se and S are ordered here on sites with like surroundings, over which a real sample may mix them at random. The conductivity is the ordered model's. Scattering by disorder is left out, so the disordered alloy's may be several times lower, above all where it mixes unlike masses.", "The conductivity is a mean over directions, for the perfect lattice as it is at 0 K, whether or not that survives to this temperature.", "The force constants were fitted to the forces in 150 randomly displaced supercells, with Born charges found by perturbation theory with r²SCAN.", "The strongest bonds set the cubic forces' share, which says little of a loosely held atom.", "The carriers' medians are weighted by the heat that each mode carries, and that of the free path needn't be the product of the other two. These medians follow whichever modes still carry the heat, so more scattering can raise them.", "Branches are counted from the lowest at each wavevector.", "The phonons' mesh has 3,969 wavevectors, and a listed mode's share of the heat is that of all its equivalent wavevectors together. The modes nearest Γ also stand for the longer waves that the mesh misses, so their shares, and those of the lowest frequencies, depend on the mesh.", "Tunnelling between branches is in the conductivity, and is left out of the shares of the heat and of the medians.", "The grains' walls are taken to scatter every phonon. The values by axis within one grain include tunnelling.", "Wavevectors q are in the reciprocal axes of the conventional cell.", "The remaining notes are on the crystal's structure and ground state.", "The gap in r²SCAN is typically 20 to 30% too narrow, by our tests."], "structure": {"cell": {"a": 3.908, "c": 22.232}, "sites": [["K", "3a", 0, 0, 0], ["Sc", "3a", 0, 0, 0.4939], ["Se", "3a", 0, 0, 0.2291], ["S", "3a", 0, 0, 0.7661]], "relaxed_in": "r²SCAN", "starting_structure": "a calculated one from the Open Quantum Materials Database"}, "values": {"conductivity_W_per_m_K": 4.5, "conductivity_by_axis_W_per_m_K": {"a": 5.3, "b": 5.3, "c": 2.8}, "isotopically_pure_conductivity_W_per_m_K": 4.5, "conductivity_in_100_nm_grains_W_per_m_K": 3.5, "conductivity_by_axis_within_one_100_nm_grain_W_per_m_K": {"a": 4.2, "b": 4.2, "c": 2.0}, "frequency_below_which_heat_is_carried_in_100_nm_grains_cm-1": {"50%": 87, "90%": 185}, "percent_of_heat_by_the_lowest_three_branches_in_100_nm_grains": 73, "lattice_thermal_diffusivity_mm2_per_s": 2.8, "isochoric_heat_capacity_MJ_per_m3_K": 1.59, "heat_carriers": {"median_free_path_nm": 15, "median_speed_km_per_s": 2.5, "median_lifetime_ps": 6.0, "percent_of_heat_capacity_that_carries_half_the_heat": 4.2}, "frequency_below_which_heat_is_carried_cm-1": {"50%": 77, "90%": 160}, "percent_of_heat_by_frequency_cm-1": {"0 to 25": 9, "25 to 50": 17, "50 to 75": 22, "75 to 100": 21, "100 to 125": 13, "125 to 150": 6, "150 to 175": 2, "175 to 200": 2, "200 to 225": 1, "225 to 250": 1, "over 250": 5}, "percent_of_heat_by_branch": {"1": 29, "2": 27, "3": 22, "4": 4, "5": 6, "6": 1, "7 to 12": 10}, "modes_that_carry_the_most_heat": [{"branch": 3, "at": "q = (1/21, 0, 0)", "equivalent_wavevectors": 6, "frequency_cm-1": 26, "speed_km_per_s": 5.6, "lifetime_ps": 40, "percent_of_heat": 3.2}, {"branch": 1, "at": "q = (0, 1/21, 1/3)", "equivalent_wavevectors": 6, "frequency_cm-1": 21, "speed_km_per_s": 3.2, "lifetime_ps": 92, "percent_of_heat": 2.3}, {"branch": 2, "at": "q = (1/21, 0, 1/3)", "equivalent_wavevectors": 6, "frequency_cm-1": 22, "speed_km_per_s": 3.2, "lifetime_ps": 82, "percent_of_heat": 2.0}, {"branch": 2, "at": "q = (1/21, 0, 0)", "equivalent_wavevectors": 6, "frequency_cm-1": 15, "speed_km_per_s": 3.3, "lifetime_ps": 63, "percent_of_heat": 1.8}, {"branch": 3, "at": "q = (0, 0, 1/3)", "equivalent_wavevectors": 2, "frequency_cm-1": 26, "speed_km_per_s": 5.0, "lifetime_ps": 40, "percent_of_heat": 1.1}, {"branch": 3, "at": "q = (1/21, 1/21, 0)", "equivalent_wavevectors": 6, "frequency_cm-1": 45, "speed_km_per_s": 5.2, "lifetime_ps": 18, "percent_of_heat": 1.0}, {"branch": 1, "at": "q = (1/21, 0, 1/3)", "equivalent_wavevectors": 6, "frequency_cm-1": 18, "speed_km_per_s": 2.6, "lifetime_ps": 61, "percent_of_heat": 1.0}, {"branch": 3, "at": "q = (1/21, 1/21, 1/3)", "equivalent_wavevectors": 12, "frequency_cm-1": 51, "speed_km_per_s": 5.2, "lifetime_ps": 7.5, "percent_of_heat": 0.8}], "heat_capacity_weighted_anharmonic_linewidth_percent_of_frequency": 1.6, "cubic_forces_at_classical_thermal_displacements_percent_of_harmonic": 19, "four_phonon_percent_of_heat_carrying_phonons_scattering": 8, "tunnelling_percent_of_conductivity": 2}, "ground_state": {"method": "r²SCAN", "program": "dft", "energy_above_hull_meV_per_atom": 6, "magnetic_order": "none"}, "notes_on_the_results": {"notes": ["The conductivity would be 10% higher without four-phonon scattering, and 3% lower in the relaxation-time approximation.", "Our own correction for the longest sound waves, which phono3py's mesh samples poorly, gives 6% of the conductivity.", "By the fitted force constants, the lowest optical mode at Γ is 112 cm⁻¹, moving the atoms mostly perpendicular to c, with 78% of its kinetic energy on K, 11% on Sc and 10% on Se; and the lowest mode of the waves that double the cell, at q = (0, 0, 3/2), is 52 cm⁻¹, moving the atoms mostly perpendicular to c, with 51% of its kinetic energy on Se, 33% on Sc and 16% on S. A mode can be low because its atoms are heavy, so these shares needn't show which atom is held most loosely.", "A separate calculation of its harmonic spectrum, by frozen waves, found no imaginary mode at its own wavevectors."]}, "run_times": {"this_property": ["Drawing of randomly displaced supercells: 1 s on 4 vCPUs (AMD EPYC).", "r²SCAN single point, 32 runs: from 6 s (32 atoms, 12 k-points) to 43 s (32 atoms, 24 k-points) on 16 vCPUs, summing to 8.2 min.", "r²SCAN single point, 122 runs: from 13 s (16 atoms, 20 k-points) to 61 s (32 atoms, 10 k-points) on 4 vCPUs (Intel Xeon), summing to 56 min.", "r²SCAN DFPT permittivity and Born charges with their ground state (4 atoms, 196 k-points, 784-point k-mesh for the density and further k-points of its own for the field's response): 81 s on 4 vCPUs (Intel Xeon).", "phono3py and FourPhonon, phonon Boltzmann transport with three-phonon scattering and randomly sampled four-phonon processes, after a fit of force constants to given forces (4 atoms, 3,969 three-phonon q-points): 3.2 min on 16 vCPUs (AMD EPYC).", "Together these used 6.8 vCPU-hours."]}}